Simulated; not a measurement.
{"property": "core-level binding energies and their shifts (XPS)", "surface": "amorphous Si₃N₄ with 4.3 NH₂ and 4.3 NH per nm²", "species": "ZrCl4 (zirconium tetrachloride), adsorbed whole. Its Zr is bonded to 2 N of the surface. It accepts 1 hydrogen bond.", "structure_from": "r²SCAN+rVV10 in our DFT code relaxed it, after a search with a learned potential. It's the lowest structure found in which the adsorbate stays whole, and its reactions, which may lead lower, weren't searched for. In that functional it lies at -2.08 eV from the clean slab and the free adsorbate.", "series": ["Core levels after adsorption of compounds of Zr on amorphous Si₃N₄ with 4.3 NH₂ and 4.3 NH per nm², changing the ligands", "Core levels after adsorption of the compounds MCl4 on amorphous Si₃N₄ with 4.3 NH₂ and 4.3 NH per nm², changing the central atom M", "Core levels after adsorption of ZrCl4 on NHx-ended silicon nitride, changing its form and face"], "slab": "The slab was cut from a glass that learned NEP potentials quenched from the melt, and that r²SCAN+rVV10 relaxed to zero stress. Its lower part is held, and the cut bonds there are capped with H. The learned PET-MAD-S 1.6 annealed both the glass and the slab's top, and r²SCAN+rVV10 then chose among several forms. Here its cell has 31 Si, 46 N, 28 H, Zr and 4 Cl in all, on 1.16 nm², which makes 0.86 of the added species per nm². This is one patch of 1.2 nm² of one glass, whose sites differ from each other and from other patches'. Its top has tetrahedra that share an edge, which may be unusually reactive. The clean face is metastable, as a rearranged form of a slab of 105 atoms lies about 2.9 eV lower in r²SCAN+rVV10.", "definition": "A binding energy is the energy that takes one electron out of that atom's core shell, with the other electrons relaxed and the nuclei held, as in the main line of an X-ray photoelectron spectrum (XPS). It counts from the clean face's vacuum level, with the substrate's own lines held where they are on the clean face, as spectra are aligned in practice. A measured spectrum counts from the sample's Fermi level, and so lies several eV lower, so it's the distances between the lines here, the substrate's included, that compare with one. A shift is this line less the other, so that a positive one is a higher binding energy. Its initial-state part is the change in the depth of the shell's Kohn–Sham level without a hole, and its final-state part is the rest, which is negative where the hole is better screened. Satellites, multiplets and vibrations are left out.", "method": "Plane-wave PAW DFT in VASP 6.6.1, in r²SCAN, HSE06 and PBEsol, all on that one structure, with a cutoff of 450 eV, real-space projectors, Gaussian smearing of 0.05 eV, the Γ point, and the Coulomb kernel cut off across the vacuum. The PAW files are Si_GW, N_GW, H, Zr_sv and Cl_GW. Each energy is the difference of two self-consistent total energies, with and without the hole (ΔSCF). The hole is spherical and has no spin, and the rest of the core is frozen. The runs have no spin. The electron leaves the slab. Our own classical correction turns the thin slab, with a hole in every cell, into a thick solid with one hole. It treats the hole as a charge in a layered dielectric (after Komsa and Pasquarello, Phys. Rev. Lett. 110, 095505, 2013), whose permittivity is the slab's own answer to a field in r²SCAN. With a hole the bands' fillings are held, with few or no empty bands, so VASP's warnings of too few bands and of their order are expected. The energy is minimised until a step gains under 3 meV, or for at most 16 steps (twice, if those still gain over 30), in PBEsol from the ground state's orbitals, and then in each other functional from the last one's. That aims at the state which grows out of the ground state, though where the hole pulls an empty level down, electrons can drift into it. Charges are Bader's, from critic2, and count the hole's own. They're only a rough guide to a shift, since a hole makes its atom's basin swell, and the border between two atoms of one element moves easily. So a species' gain of Bader electrons overstates what the hole draws from the slab, most of all where its atom is bonded to the surface. A bond here is a distance within about 0.4 Å of the sum of two covalent radii.", "scale": "The calculation gives only differences, so each functional is made to match one measured line of each element, which no shift depends on: Zr 3d5/2 at 178.8 eV from the Fermi level in zirconium (as given by the X-Ray Data Booklet), with HSE06 made to match r²SCAN on ZrCl4 gas instead; Cl 2p3/2 at 207.39 eV in HCl gas (as given by Beach, 1985); N 1s at 405.52 eV in NH3 gas (as given by Jana and Herbert, 2023); Si 2p3/2 at 107.1 eV in SiH4 gas (our estimate from the 107.3 eV that Ozaki et al., 2016 give for Si 2p, which we take for the doublet's centre). ", "known_errors": "Our lab check was on OH, water and small molecules on oxides, half of them on TiO₂. r²SCAN missed 14 measured shifts between two lines of one element in one sample by 0.30 eV on average, or 11% of their mean size (HSE06 by 0.31 eV and PBEsol by 0.29 eV), and by 1.1 at most, and had the right sign in 14 of the 14 of 0.2 eV or more. It missed 4 distances between lines of unlike elements by 0.34 eV on average, or 0.16% (HSE06 by 0.26 eV and PBEsol by 0.53 eV), and by 0.5 at most. That met our own marks. It had no case like this one, with such a species on this sort of substrate, so these values' errors may be larger. A transition metal's own line in a compound is less sure: r²SCAN missed 6 measured shifts of Ti, Cr, Fe and Co between gases by 0.45 eV on average, or 18% (HSE06 by 0.30 eV). The scale of Zr is set in a metallic crystal, and carries over to other materials less well. On such scales r²SCAN's binding energies of gases were off from measurements by -0.1 to +0.1 eV for Sn, -1.2 to -0.3 eV for Ti, -1.1 to -0.3 eV for Cr, +0.3 to +0.4 eV for Fe and +0.2 to +0.9 eV for Co (at most 0.3%), and no other element was tested. A distance between such a line and another element's has that error too, and shifts between like compounds should be surer. On the molecules by which we chose the PAW files, r²SCAN's shifts differed on average from those of all-electron PySCF, whose whole core relaxes, by 0.05 eV for Zr (2%; 4 molecules; 0.05 eV in the final-state part alone), 0.09 eV for Cl (3%; 7 molecules; 0.03 eV in the final-state part alone), 0.04 eV for N (1%; 8 molecules; 0.02 eV in the final-state part alone) and 0.18 eV for Si (7%; 6 molecules; 0.11 eV in the final-state part alone). In tests on a few insulators and semiconductors, a line moved by 0.03 eV on average and 0.16 at most with the holes twice as far apart, at the same coverage (21 holes, in PBEsol); by 0.03 eV on average and 0.10 at most with a thicker slab (9 holes, in PBEsol); by 0.01 eV on average and 0.08 at most with a finer k-mesh (15 holes, in PBEsol); by 0.03 eV on average and 0.13 at most with a cutoff of 600 eV and exact projectors (9 holes, in r²SCAN). Between our thin slabs of one compound, the distance of the substrate's own lines from each other varies by up to about 0.4 eV (0.7 in SrTiO₃). No shift of a surface species from a free molecule was checked against measurements, and such a one also has the error of the face's vacuum level. The lines are for this coverage, and include the field of the species in the other cells. In three PBEsol tests outside metals, a quarter of the coverage moved a line by 0.14 to 0.37 eV, or 14 to 27% of the species' change to the vacuum level. A line also depends on its structure: bonds 0.02 Å shorter moved one molecule's Hf 4f by 0.22 eV.", "substrate": {"about": "Its own lines are of a hole on one atom near the clean slab's middle, which is only 5 Å under its outermost atoms, moved by their initial-state shifts to the mean of that element's atoms there.", "binding_energy_eV": {"Si 2p3/2": {"r²SCAN": 105.23, "HSE06": 105.27, "PBEsol": 105.11}, "N 1s": {"r²SCAN": 401.02, "HSE06": 401.07, "PBEsol": 401.17}}, "standard_deviation_of_those_atoms'_levels_in_r²SCAN_eV": {"Si": 0.29, "N": 0.36}, "electronic_permittivity_in_the_slab's_middle_in_r²SCAN": 4.1, "change_of_the_vacuum_level_from_the_clean_face's_in_r²SCAN_eV": 1.72}, "lines": [{"line": "Zr 3d5/2", "atom": "Zr1", "which_is": "Zr in ZrCl4, bonded to 4 Cl, and to 2 N of the surface", "atoms_like_it_with_itself": 1, "bond_lengths_ang": {"Cl": [2.36, 2.46, 2.47, 2.47], "surface N": [2.34, 2.39]}, "height_over_the_clean_face's_outermost_heavy_atom_ang": 0.8, "doubt": "Its energy was slow to settle, probably as electrons drifted into a level that the hole pulls down. So every functional's value may include some or all of that transfer, and a measured line may be split, or lie higher. ", "binding_energy_eV": {"r²SCAN": 186.22, "HSE06": 186.28, "PBEsol": 185.8}, "shifts": [{"from": "free ZrCl4's Zr bonded to 4 Cl", "eV": {"r²SCAN": -3.13, "HSE06": -3.07, "PBEsol": -3.15}, "initial-state_part_in_r²SCAN_eV": -1.7, "final-state_part_in_r²SCAN_eV": -1.43}], "in_r²SCAN": {"bader_charge_without_and_with_the_hole_e": [2.42, 2.31], "species'_gain_of_bader_electrons_with_the_hole": 0.4, "correction_for_the_hole's_images_already_included_eV": 2.65}}, {"line": "Cl 2p3/2", "atom": "Cl2", "which_is": "Cl in ZrCl4, bonded to Zr", "atoms_like_it_with_itself": 4, "bond_lengths_ang": {"Zr": [2.47]}, "height_over_the_clean_face's_outermost_heavy_atom_ang": 0.7, "binding_energy_eV": {"r²SCAN": 202.3, "HSE06": 202.31, "PBEsol": 202.35}, "shifts": [{"from": "free ZrCl4's Cl bonded to Zr", "eV": {"r²SCAN": -3.7, "HSE06": -3.72, "PBEsol": -3.66}, "initial-state_part_in_r²SCAN_eV": -2.5, "final-state_part_in_r²SCAN_eV": -1.2}], "in_r²SCAN": {"bader_charge_without_and_with_the_hole_e": [-0.67, 0.03], "species'_gain_of_bader_electrons_with_the_hole": 0.16, "range_of_the_like_atoms'_initial-state_shifts_from_this_one_eV": [-0.04, 0.19], "correction_for_the_hole's_images_already_included_eV": 2.67}}, {"line": "N 1s", "atom": "N3", "which_is": "surface N bonded to 3 Si, and to Zr of the species", "atoms_like_it_with_itself": 1, "bond_lengths_ang": {"Si": [1.79, 1.84, 1.85], "species Zr": [2.34]}, "height_over_the_clean_face's_outermost_heavy_atom_ang": -1.5, "binding_energy_eV": {"r²SCAN": 401.97, "HSE06": 402.08, "PBEsol": 402.06}, "shifts": [{"from": "the substrate's own line", "eV": {"r²SCAN": 0.95, "HSE06": 1.0, "PBEsol": 0.9}, "initial-state_part_in_r²SCAN_eV": 1.32, "final-state_part_in_r²SCAN_eV": -0.37}], "in_r²SCAN": {"bader_charge_without_and_with_the_hole_e": [-2.23, -1.72], "correction_for_the_hole's_images_already_included_eV": 2.43}}, {"line": "N 1s", "atom": "N4", "which_is": "surface N bonded to 2 H and Si, and to Zr of the species", "atoms_like_it_with_itself": 1, "bond_lengths_ang": {"H": [1.02, 1.02], "Si": [1.77], "species Zr": [2.39]}, "height_over_the_clean_face's_outermost_heavy_atom_ang": 0.1, "binding_energy_eV": {"r²SCAN": 403.32, "HSE06": 403.37, "PBEsol": 403.29}, "shifts": [{"from": "the substrate's own line", "eV": {"r²SCAN": 2.3, "HSE06": 2.3, "PBEsol": 2.13}, "initial-state_part_in_r²SCAN_eV": 1.68, "final-state_part_in_r²SCAN_eV": 0.62}], "in_r²SCAN": {"bader_charge_without_and_with_the_hole_e": [-1.62, -1.47], "correction_for_the_hole's_images_already_included_eV": 2.56}}], "agreement_of_the_functionals": {"shifts_whose_sign_they_agree_on": 4, "shifts_whose_sign_they_disagree_on": 0, "their_mean_span": "0.11 eV, or 4% of the shifts' mean size"}, "clean_face's_top_atoms'_binding_energies_in_r²SCAN_eV": ["N bonded to 2 H and Si, 1.0 Å deep: 402.50", "N bonded to H and 2 Si, 2.2 Å deep: 401.38", "N bonded to 3 Si, 3.2 Å deep: 400.43", "N bonded to 3 Si, 3.0 Å deep: 401.13"], "structure": {"about": "In Å, with z along the outward normal. The atoms with lines are numbered, and the rest of the species and the slab's nearest atoms follow.", "cell_ang": [[10.728, 0.0, 0.0], [0.593, 10.854, 0.0], [0.0, 0.0, 22.0]], "atoms": ["Zr1 0.00 0.00 0.00", "Cl2 -0.03 -2.47 -0.09", "N3 -0.48 -0.27 -2.27", "N4 -1.94 1.19 -0.74", "Cl -1.10 -0.05 2.09", "Cl 0.67 2.37 0.17", "Cl 2.44 -0.33 -0.05", "H -1.97 2.10 -0.29", "H -2.78 0.67 -0.48", "Si -1.63 1.16 -2.48", "Si -1.31 -1.78 -2.75", "Si 0.97 -0.39 -3.42", "H 2.67 2.53 -1.12", "N -0.07 -0.51 -4.80", "H 1.98 -1.97 -2.04", "H 4.36 -0.38 -1.90", "H -2.56 -2.84 -0.93", "H -0.72 4.35 -1.03", "H 3.53 -2.78 -0.93", "N -0.68 2.45 -3.06", "N -2.48 -1.40 -3.99", "N 1.83 -1.82 -3.03", "N -3.13 1.12 -3.39", "H -3.71 3.44 -1.27", "N 1.88 1.04 -3.40", "N -2.64 -2.24 -1.74", "N -0.43 -3.11 -3.48", "H -4.85 2.24 -1.08", "N -4.49 2.96 -1.70", "Si 0.78 2.22 -4.00", "N 3.35 2.72 -1.85"]}, "run_times": ["the ground state of a slab in VASP, in PBEsol and then r²SCAN and then HSE06, with its answer to a field (110 atoms): 1,009 s on 16 vCPUs (AMD EPYC).", "a core hole of a slab in VASP, in PBEsol and then r²SCAN and then HSE06, 4 runs (110 atoms): 415 to 532 s each on 16 vCPUs (AMD EPYC)."]}